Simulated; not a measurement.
{"material": "amorphous Si₅₅Al₂₇B₁₁Ti₇ oxide", "nominal_atomic_percent": {"Al": 9.61, "B": 3.91, "O": 64.41, "Si": 19.57, "Ti": 2.49}, "how_its_cells_were_made": "The learned potential PET-MAD-S 1.6 cooled 6 melts of about 101 atoms (starting temperature 4200 to 4500 K) at 120 K/ps, with its pressure corrected to DFT's, to 45% of their starting temperature, and then to 300 K in a few ps. VASP, in r²SCAN+rVV10 without spin, then relaxed each glass's atoms and volume at 0 K. Springs kept the hot anions from pairing. So fast a quench leaves more disorder than a real glass has, and the composition may really crystallise or unmix.", "cell": "Number 3 of 6. One cell's values scatter about the glass's.", "atoms_in_the_cell": {"Al": 10, "B": 4, "O": 65, "Si": 20, "Ti": 2}, "structure": {"method": "A learned potential's quench, last relaxed in r²SCAN+rVV10 by our DFT code.", "cubic_cell_side_angstrom": 10.962, "positions_angstrom": {"Al": [[0.37, 8.64, 4.58], [8.29, 2.7, 0.44], [3.31, 0.24, 7.17], [5.36, 0.17, 9.09], [5.82, 9.14, 3.67], [6.45, 4.84, 7.37], [8.38, 9.36, 9.24], [10.82, 4.16, 2.01], [8.21, 8.61, 1.66], [8.97, 3.64, 7.43]], "B": [[5.42, 2.54, 4.49], [2.62, 10.32, 9.9], [7.77, 10.86, 7.55], [3.73, 8.03, 7.58]], "O": [[9.54, 7.78, 8.96], [8.1, 5.55, 7.67], [9.53, 1.91, 10.44], [9.86, 4.85, 3.32], [6.45, 9.08, 1.98], [5.24, 2.51, 5.86], [2.14, 0.8, 3.17], [4.2, 7.54, 6.46], [8.75, 0.9, 4.19], [6.76, 3.18, 10.72], [0.36, 0.03, 1.29], [5.83, 5.54, 5.99], [0.23, 1.45, 5.43], [3.48, 0.08, 9.08], [10.94, 6.04, 10.22], [8.93, 10.17, 7.47], [0.87, 5.55, 1.81], [3.87, 7.5, 8.82], [5.5, 7.55, 4.21], [7.69, 8.9, 10.93], [9.93, 1.95, 7.78], [5.52, 10.51, 10.73], [2.32, 3.47, 4.38], [2.01, 4.25, 10.96], [9.86, 4.0, 9.04], [8.36, 6.07, 4.63], [10.53, 7.43, 3.72], [1.77, 9.25, 3.8], [7.19, 8.0, 8.55], [9.54, 4.18, 0.69], [3.61, 5.74, 4.65], [1.12, 2.43, 9.48], [2.84, 6.68, 0.25], [3.02, 9.24, 10.62], [0.12, 8.53, 0.17], [5.08, 0.34, 7.22], [0.68, 10.39, 7.28], [9.74, 4.12, 5.97], [8.07, 2.06, 1.98], [1.1, 8.01, 8.74], [9.69, 10.3, 10.02], [2.36, 1.66, 0.71], [5.52, 4.6, 8.81], [2.9, 9.22, 7.41], [7.09, 10.61, 8.72], [1.31, 10.64, 9.9], [4.83, 3.48, 3.74], [7.24, 3.23, 7.2], [4.34, 10.05, 3.44], [6.2, 1.58, 3.89], [2.53, 1.86, 6.97], [3.34, 4.86, 2.2], [7.32, 9.65, 4.45], [7.88, 3.41, 4.25], [5.19, 7.86, 0.06], [2.91, 0.12, 5.38], [8.56, 6.96, 2.03], [7.45, 0.86, 6.66], [0.38, 2.55, 2.22], [9.13, 9.76, 2.53], [5.78, 1.94, 8.71], [3.99, 2.87, 10.12], [0.81, 8.01, 6.14], [8.29, 5.91, 10.13], [10.05, 9.91, 5.01]], "Si": [[7.73, 1.97, 3.52], [1.26, 1.26, 1.85], [6.13, 1.78, 7.03], [0.06, 10.18, 10.88], [6.09, 9.16, 0.38], [5.52, 3.27, 9.7], [3.7, 7.78, 10.42], [2.29, 5.4, 1.1], [8.74, 10.24, 4.01], [10.48, 2.38, 9.27], [2.85, 10.4, 3.87], [9.32, 6.52, 3.36], [8.16, 6.78, 8.74], [2.41, 2.77, 10.5], [4.85, 6.59, 5.29], [1.27, 8.86, 7.37], [8.91, 4.54, 4.69], [9.65, 5.09, 10.32], [3.49, 4.41, 3.76], [10.95, 7.6, 9.82]], "Ti": [[1.99, 1.89, 5.29], [10.3, 0.31, 6.48]]}}, "density": {"method": "The volume that VASP's r²SCAN+rVV10 gave after the learned potential's quench.", "known_error": "It was 4% from the measured density (root mean square) in 45 oxide glasses and dense films.", "g_per_cm3": 2.53}, "thermal_conductivity": {"method": "Calculated by the harmonic theory of Allen and Feldman, in r²SCAN+rVV10 without spin, by our plane-wave PAW DFT code. That relaxed the cell's atoms again at its volume, to 0.003 eV/Å, and found its force constants by perturbation theory, at 500 eV and Γ. They were interpolated to 4×4×4 wavevectors, with the long-ranged forces of the Born charges. A mode's diffusivity sums its couplings to the others by the heat flux, and we gave that sum's delta function a Gaussian's standard deviation of 1.5 meV, which is four spacings of the lower half of the modes. The modes have Bose–Einstein statistics, and the structure is frozen at every temperature. Anharmonicity, the long free paths of sound waves, any electrons' heat and a film's interfaces are left out.", "known_error": "It usually reads low, and it failed its check on films. For about 55 bulk oxide glasses at room temperature, it gave a median 0.8 of the measured value, and 0.65 to 1.1 for eight in ten. About a quarter of those were measured as diffusivities, which we multiplied by our own heat capacities. For 19 oxide and nitride films the median was 0.8 too, but that range was 0.5 to 1.6, and it predicted the changes between one laboratory's films no better than assuming none. In–Zn and In–Ga–Zn oxides read 0.45 to 0.75, and no oxide of Hf or Zr could be checked. Other temperatures are nearly unchecked, and the cold values can be much lower still, as Si₃N₄'s was at 100 K.", "at_300_k_w_per_m_k": 0.984, "along_x_y_and_z_at_300_k_w_per_m_k": [0.965, 1.04, 0.945], "by_temperature_w_per_m_k": {"100 K": 0.478, "150 K": 0.674, "200 K": 0.811, "250 K": 0.91, "300 K": 0.984, "400 K": 1.08, "500 K": 1.14, "600 K": 1.18}}, "dielectric_response": {"method": "Perturbation theory in r²SCAN+rVV10 by our DFT code, on a shifted 2×2×2 mesh, with the ions' part from the harmonic modes at Γ. One soft mode can dominate that part in a cell.", "known_error": "These weren't themselves checked against measurements. In 356 oxide cells both constants were a median 2% above those of a method in VASP, whose static constant erred by about 25% against measured oxides. That one was 1.6 to 1.8 times too high for five of nine films with much La or Zr, and only 0.4 to 0.6 of the four highest measured constants, those of Nb₂O₅, SrTa₂O₆, LaLuO₃ and a bismuth borate.", "electronic_dielectric_constant": 2.47, "static_dielectric_constant": 5.44, "mean_born_charges_e": {"Al": 2.78, "B": 2.19, "O": -1.68, "Si": 3.25, "Ti": 3.97}}, "run_times": ["r²SCAN+rVV10 relaxation, perturbation theory with a field and Allen–Feldman sums in our DFT code (101 atoms): 392 s on 16 vCPUs (AMD EPYC)."]}